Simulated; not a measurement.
{"formula": "BiScO3", "space_group": "Pnma", "property": "band gap", "method": {"name": "HSE06, without phonons or spin–orbit coupling, but for the values that name the coupling", "program": "dft", "known_error": "In our tests on 56 compounds of Tl, Pb or Bi, HSE06 without spin–orbit coupling missed the measured gap by 0.5 eV on average, and was usually too wide."}, "notes": ["HSE06's band edges were sought on its k-mesh, at points where the ground state's bands lie at or near their edges, and where its own levels pointed to a narrower gap. So a place that symmetry doesn't fix is usually taken from those bands, and is only rough.", "The change that spin–orbit coupling makes to the gap is from HSE06 made self-consistent with it.", "In our tests on 16 gaps under 4 eV, HSE06 with the coupling was 0.2 eV narrower than measured on average, and it can be 1 eV narrower in an ionic crystal.", "Coordinates of k are in the reciprocal axes of the conventional cell.", "The remaining notes are on the crystal's structure and ground state.", "A crystal with this formula and space group has been made, but this one began from another, predicted structure, and needn't have the same arrangement of atoms.", "A real form can lie above another if it is made at high pressure or temperature. DFT can also misrank two forms, as r²SCAN puts rutile above anatase, and hcp Co above bcc."], "values": {"band_gap_eV": 4.02, "gap_type": "indirect, but nearly direct", "valence_top_at": "near k = (0.35, 0, 0.15)", "conduction_bottom_at": "Γ", "least_direct_gap_eV": 4.04, "least_direct_gap_at": "Γ", "band_gap_with_spin_orbit_eV": 3.52, "gap_type_with_spin_orbit": "indirect", "least_direct_gap_with_spin_orbit_eV": 3.55}, "structure": {"cell": {"a": 5.866, "b": 8.035, "c": 5.549}, "sites": [["Bi", "4c", 0.0402, 0.25, 0.4898], ["Sc", "4a", 0, 0, 0], ["O", "4c", 0.4644, 0.25, 0.6166], ["O", "8d", 0.1907, 0.555, 0.6822]], "relaxed_in": "r²SCAN", "starting_structure": "a calculated one from the Alexandria database"}, "ground_state": {"method": "r²SCAN", "program": "dft", "energy_above_hull_meV_per_atom": 36, "band_gap_eV": 3.38, "band_gap_with_spin_orbit_eV": 2.9, "magnetic_order": "none"}, "notes_on_the_results": {"notes": ["The remaining notes are on the crystal's structure and ground state.", "Another structure of this formula, one from the Materials Project in space group C2/c, lies 11 meV per atom below the crystal."]}, "run_times": {"this_property": ["HSE06 single point with band energies, 2 runs (20 atoms): 24 s (18 k-points, bands at 2 k-points) and 33 s (24 k-points, bands at 7 k-points) on 16 vCPUs (AMD EPYC).", "HSE06+SOC single point with band energies (20 atoms, 18 k-points, bands at 2 k-points): 92 s on 32 vCPUs (AMD EPYC).", "Together these used 64 vCPU-minutes."]}}